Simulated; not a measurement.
{"formula": "Pd7SnBi2P2", "space_group": "I4/mmm", "property": "Mössbauer parameters", "of": {"nucleus": "119Sn"}, "method": {"name": "r²SCAN", "program": "dft", "known_error": "In our tests its isomer shifts missed 27 measured ones by 0.12 mm/s on average, and its splittings were typically a quarter off, and too large for tin(II)."}, "notes": ["The parameters are for atoms at rest. Velocities are for the γ ray of 23.87 keV. The splitting has the sign of eQVzz, for the excited level's tabulated quadrupole moment Q of −132 mb (Stone, IAEA, INDC(NDS)-0833, 2021).", "The isomer shift is against CaSnO₃ or SnO₂, from the density at the nucleus by a straight line that is fitted to the measured shifts of 27 sites. How well it ranks similar crystals hasn't been tested.", "Spin–orbit coupling is left out, which can move the gradients at and beside Sn and Bi. In our tests it moved some heavy elements' by next to nothing, and Bi's in Bi₂Se₃ by over half."], "structure": {"cell": {"a": 3.942, "c": 29.552}, "sites": [["Pd", "2a", 0, 0, 0], ["Pd", "4e", 0, 0, 0.1925], ["Pd", "8g", 0, 0.5, 0.0714], ["Sn", "2b", 0, 0, 0.5], ["Bi", "4e", 0, 0, 0.2886], ["P", "4e", 0, 0, 0.1146]], "relaxed_in": "r²SCAN", "starting_structure": "a calculated one from the Alexandria database"}, "values": {"sites": {"Sn": {"isomer_shift_mm_per_s": 1.7, "quadrupole_splitting_mm_per_s": -0.29, "Vzz_1e21_V_per_m2": 3.47, "asymmetry": 0, "Vzz_axis": "along c"}}}, "ground_state": {"method": "r²SCAN", "program": "dft", "energy_above_hull_meV_per_atom": 49, "magnetic_order": "none"}, "notes_on_the_results": {"notes": ["By Löwdin's projections, Sn's valence shell holds 1.44 s and 2.66 p electrons, of which the p orbital along the axis of Vzz holds 0.90 electrons, and the two across it 0.88 each on average. These counts move charge from anions to cations, so they compare only between sites with like neighbours, and to about 0.03 electron. In our tests an imbalance of under 0.2 electron followed the gradient poorly. In a few test crystals an s electron was worth about +3.6 mm/s of shift, and a p electron −0.4."]}, "run_times": {"this_property": ["r²SCAN single point with electric field gradients (12 atoms, 1,024 k-points): 13 s on 16 vCPUs (Intel Xeon).", "r²SCAN single point with electric field gradients (12 atoms, 400 k-points): 32 s on 4 vCPUs (Intel Xeon).", "r²SCAN single point (12 atoms, 400 k-points): 38 s on 4 vCPUs (Intel Xeon).", "Together these used 8.1 vCPU-minutes."]}}